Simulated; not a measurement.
{"formula": "C18H30CoN8O10", "space_group": "P-1", "property": "orbital make-up of the electronic states", "method": {"name": "r²SCAN+rVV10, with Löwdin's projections of the states", "program": "our DFT code", "known_error": "In our tests on 61 crystals, our DFT code and VASP agreed within 0.05 eV on a centre and 1 point on a share nine times in ten, but another choice of orbitals often changes a share by 10 to 60% of itself, and typically moves a centre by 0.1 eV, or by 0.3 for an early metal's d and 0.7 for a metal's p."}, "notes": ["Our DFT code projects the states on free atoms' orbitals, made orthogonal by Löwdin's method, and our own script averages over energy, so counts and shares are approximate.", "A shell's centre is the mean energy of the middle 80% of its filled states, over all its element's atoms, and its marks are the means around their 10% and 90% points. Its count includes its share of the bonds, so a formally empty shell has one too.", "Energies are from the valence-band top, and states are counted down to −12 eV. A shell may have gaps between its marks, so its centre is a mean and needn't be a level. Weight in a distant band can pull a mark far out, and the centre too.", "The shares of the highest filled and the lowest empty state are means over any states that are degenerate with them. Those within 0.3 eV can differ, since a flatter band nearby can outweigh that state.", "The rest of the states lies in shells that aren't named, such as most elements' outer s, or in no orbital, as between the atoms. Most metals' empty p shells aren't projected on, so their neighbours' counts and shares take in part of that weight.", "The remaining notes are on the crystal's structure and ground state.", "Without a U, the gap in r²SCAN+rVV10 of a compound with moments on an open d shell can be several times too narrow.", "r²SCAN+rVV10 can choose the wrong magnetic order, or give one to a crystal that really has none."], "caution": "Some of these results are doubtful; see the notes after them.", "structure": {"cell": {"a": 7.74, "b": 8.722, "c": 9.939, "alpha": 66.25, "beta": 70.4, "gamma": 81.76}, "sites": [["Co", "1a", 0, 0, 0], ["C", "2i", 0.0661, 0.3901, 0.169], ["C", "2i", 0.1042, 0.5347, 0.7881], ["C", "2i", 0.1092, 0.3614, 0.8286], ["C", "2i", 0.2021, 0.6607, 0.0494], ["C", "2i", 0.2045, 0.968, 0.3927], ["C", "2i", 0.2209, 0.4891, 0.0888], ["C", "2i", 0.2547, 0.3963, 0.4473], ["C", "2i", 0.2696, 0.6344, 0.7097], ["C", "2i", 0.4044, 0.9663, 0.3037], ["O", "2i", 0.1222, 0.2973, 0.5215], ["O", "2i", 0.1345, 0.0168, 0.7737], ["O", "2i", 0.252, 0.0296, 0.0195], ["O", "2i", 0.4515, 0.8782, 0.2213], ["O", "2i", 0.4851, 0.9485, 0.6868], ["N", "2i", 0.0389, 0.7347, 0.0897], ["N", "2i", 0.2371, 0.5614, 0.4054], ["N", "2i", 0.4276, 0.3305, 0.4073], ["N", "2i", 0.4267, 0.5669, 0.6682], ["H", "2i", 0.0749, 0.2565, 0.1952], ["H", "2i", 0.1245, 0.1206, 0.6866], ["H", "2i", 0.1084, 0.6109, 0.4335], ["H", "2i", 0.1218, 0.0017, 0.3149], ["H", "2i", 0.1623, 0.8419, 0.476], ["H", "2i", 0.1754, 0.054, 0.4523], ["H", "2i", 0.2389, 0.299, 0.7964], ["H", "2i", 0.2686, 0.9891, 0.7482], ["H", "2i", 0.2541, 0.7678, 0.6883], ["H", "2i", 0.3038, 0.9536, 0.1007], ["H", "2i", 0.3185, 0.7438, 0.9818], ["H", "2i", 0.3545, 0.4341, 0.0527], ["H", "2i", 0.3464, 0.6381, 0.3408], ["H", "2i", 0.359, 0.0678, 0.9239], ["H", "2i", 0.44, 0.21, 0.4106]], "relaxed_in": "r²SCAN+rVV10", "starting_structure": "a measured one from the Crystallography Open Database"}, "values": {"filled_shells": {"Co 3d": {"electrons_per_atom": 7.2, "centre_eV": -1.66, "lower_mark_eV": -5.0, "upper_mark_eV": 0.0}, "C 2p": {"electrons_per_atom": 2.4, "centre_eV": -5.93, "lower_mark_eV": -9.2, "upper_mark_eV": -2.4}, "O 2p": {"electrons_per_atom": 4.9, "centre_eV": -4.67, "lower_mark_eV": -8.7, "upper_mark_eV": -2.0}, "N 2p": {"electrons_per_atom": 3.5, "centre_eV": -5.77, "lower_mark_eV": -10.6, "upper_mark_eV": -1.7}, "H 1s": {"electrons_per_atom": 0.5, "centre_eV": -7.17, "lower_mark_eV": -10.1, "upper_mark_eV": -4.0}}, "shares_within_0.3_eV_of_the_valence_band_top_percent": {"Co 3d": 93, "O 2p": 3, "C 2p": 2, "the rest": 1}, "shares_within_0.3_eV_of_the_conduction_band_bottom_percent": {"C 2p": 45, "Co 3d": 27, "N 2p": 22, "O 2p": 3, "the rest": 3}, "shares_of_the_highest_filled_state_percent": {"Co 3d": 94, "O 2p": 4, "C 2p": 1, "the rest": 1}, "shares_of_the_lowest_empty_state_percent": {"C 2p": 40, "Co 3d": 35, "N 2p": 18, "O 2p": 4, "the rest": 3}, "other_spins_edge_below_the_valence_band_top_eV": 0.4, "other_spins_edge_above_the_conduction_band_bottom_eV": 0.07, "top_and_bottom_have_opposite_spins": false}, "ground_state": {"method": "r²SCAN+rVV10", "program": "our DFT code", "energy_above_hull_meV_per_atom": 156, "magnetic_order": "ferromagnetic", "kind_of_order_is_decided_in_this_method": false}, "notes_on_the_results": {"notes": ["What a shell has below the lowest energy that is counted, as in the 2s bands of N, O and F, is left out, so its count can be short. That limit may run through a band here, so the marks and centres of N 2p and H 1s may depend on it.", "The remaining notes are on the crystal's structure and ground state.", "Its volume ends 5% smaller than in the measured structure from which it began. The calculation leaves out thermal and zero-point expansion.", "The magnetic order is undecided, since the lowest states are too close to rank with confidence. The spins lie 7.7 Å or more apart and hardly couple, so they would be paramagnetic at all but the lowest temperatures."]}, "run_times": {"this_property": ["Our DFT code, r²SCAN+rVV10 single point with density of states (67 atoms, 48 k-points, 392-point k-mesh for the density of states, spin-polarised): 8.0 min on 16 vCPUs (Intel Xeon)."]}}